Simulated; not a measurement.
{"formula": "TiIrZnAl", "space_group": "F-43m", "property": "Mössbauer parameters", "of": {"nucleus": "193Ir"}, "method": {"name": "r²SCAN", "program": "dft", "known_error": "In our tests its isomer shifts missed 7 measured ones by 0.12 mm/s on average, of a range of 2.5, but none was in an alloy."}, "notes": ["The parameters are for atoms at rest. They are calculated with harder PAW data than usual. Velocities are for the γ ray of 73 keV.", "The isomer shift is against Ir metal, from the density at the nucleus by a straight line that is fitted to the measured shifts of 7 sites. So few sites make the known error itself unsure, and five of them are complex ions, which we calculated in salts of our own choice.", "The values leave out spin–orbit coupling.", "The remaining notes are on the crystal's structure and ground state.", "In an intermetallic compound, boride, carbide or silicide of a transition metal, the gap in r²SCAN can be too wide as well as too narrow."], "structure": {"cell": {"a": 6.117}, "sites": [["Ti", "4a", 0, 0, 0], ["Ir", "4c", 0.25, 0.25, 0.25], ["Zn", "4d", 0.75, 0.75, 0.75], ["Al", "4b", 0.5, 0.5, 0.5]], "relaxed_in": "r²SCAN", "starting_structure": "a calculated one from the Alexandria database"}, "values": {"sites": {"Ir": {"isomer_shift_mm_per_s": 1.19, "quadrupole_splitting_mm_per_s": 0}}}, "ground_state": {"method": "r²SCAN", "program": "dft", "energy_above_hull_meV_per_atom": 0, "magnetic_order": "none"}, "notes_on_the_results": {"notes": ["By Löwdin's projections, Ir's d orbitals hold 8.14 electrons. These counts move charge from anions to cations, so they compare only between sites with like neighbours, and to about 0.03 electron."]}, "run_times": {"this_property": ["r²SCAN single point with electric field gradients (4 atoms, 9×9×9 k-mesh, 800 eV cutoff): 8 s on 4 vCPUs (AMD EPYC).", "r²SCAN single point (4 atoms, 9×9×9 k-mesh): 4 s on 4 vCPUs (AMD EPYC).", "Together these used 48 vCPU-seconds."]}}